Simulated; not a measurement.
{"formula": "ScZnGa6", "space_group": "Cmmm", "property": "relaxed structure and formation energy", "method": {"name": "r²SCAN", "program": "dft", "known_error": "On alloys and other crystals with few anions or none in our tests, it missed measured formation enthalpies by 0.05 eV per atom and volumes by 1.5% on average. Its competing phases and elements may have used any of our builds. Put on one zero, their energies agreed within 0.13 meV per atom in nine of ten, but about one magnetic run in fifty ended in another state."}, "notes": ["A learned potential took the relaxation's first steps, and DFT finished it. No distortion of lower symmetry was looked for, except any that an order of spins or orbitals brings, so the crystal may be unstable against one.", "The hull is built from a list of measured and predicted phases of these elements, in the same method. Most of those were relaxed by a learned potential and then loosely by DFT, which in a few left the potential's cell as it was.", "In our tests the cohesive energies of 22 transition metals missed by 0.4 eV per atom on average, and a compound carries its elements' errors in proportion.", "The states at the Fermi level are averaged over about 0.1 eV.", "A label such as Ga1 counts that element's sites, in the structure's order.", "The formation energy is relative to hcp Sc (ferromagnetic in r²SCAN, unlike the real metal; the moments lower that metal by about 40 meV per Sc atom), hcp Zn and α-Ga.", "Our list of phases has no other structure of this formula, so none was compared."], "structure": {"cell": {"a": 6.304, "b": 10.157, "c": 4.365}, "sites": [["Sc", "2a", 0, 0, 0], ["Zn", "2b", 0.5, 0, 0], ["Ga", "4e", 0.25, 0.25, 0], ["Ga", "4h", 0.2941, 0, 0.5], ["Ga", "4j", 0, 0.2019, 0.5]], "relaxed_in": "r²SCAN", "before_relaxation": {"source": "a calculated one from the Alexandria database", "space_group": "Cmmm", "cell": {"a": 6.554, "b": 9.981, "c": 4.405}, "sites": [["Sc", "2a", 0, 0, 0], ["Zn", "2b", 0.5, 0, 0], ["Ga", "4e", 0.25, 0.25, 0], ["Ga", "4h", 0.2927, 0, 0.5], ["Ga", "4j", 0, 0.209, 0.5]]}}, "values": {"formation_energy_eV_per_atom": -0.138, "energy_above_hull_meV_per_atom": 121, "cohesive_energy_eV_per_atom": 2.96, "band_gap_eV": 0.0, "states_at_fermi_level_per_eV_per_atom": 0.33, "unenhanced_sommerfeld_coefficient_mJ_per_K2_per_mol_of_atoms": 0.78, "density_g_per_cm3": 6.28, "volume_Å3_per_atom": 17.47, "magnetic_order": "none", "dimensions_of_bonding": 3, "is_polar": false, "nearest_neighbours_Å": {"Zn–Ga": 2.54, "Ga–Ga": 2.6, "Sc–Ga": 2.86}, "neighbours": {"Sc": "12 Ga (4 at 2.86 and 8 at 2.99 Å) and 2 Zn at 3.15 Å", "Zn": "8 Ga (4 at 2.54 and 4 at 2.99 Å) and 2 Sc at 3.15 Å", "Ga1": "6 Ga (4 at 2.74 and 2 at 3.15 Å), 2 Zn at 2.99 Å and 2 Sc at 2.99 Å", "Ga2": "2 Zn at 2.54 Å, 9 Ga (3 at 2.60 to 2.76 and 6 at 3.29 to 3.36 Å) and 2 Sc at 2.86 Å", "Ga3": "10 Ga (6 at 2.74 to 2.76 and 4 at 3.29 to 3.30 Å) and 2 Sc at 2.99 Å"}, "lowest_mixture_of_other_formulas": [{"formula": "Sc2ZnGa5", "space_group": "Pbam", "share_of_atoms": 0.478, "formation_energy_eV_per_atom": -0.519, "structure_is_from": "Alexandria"}, {"formula": "Ga", "share_of_atoms": 0.451}, {"formula": "ScZn12", "space_group": "I4/mmm", "share_of_atoms": 0.071, "formation_energy_eV_per_atom": -0.163, "structure_is_from": "the Materials Project"}], "energy_above_that_mixture_meV_per_atom": 121}, "notes_on_the_results": {"notes": ["No lower state came from starting with parallel or opposed spins."]}, "run_times": {"relaxation_and_ground_state": ["The learned potential PET-MAD, first guess at the structure, which DFT may not use (8 atoms): 12 s on 4 vCPUs (AMD EPYC).", "r²SCAN single point, 8 runs (8 atoms): from 9 s (252 k-points, light settings) to 18 s (648 k-points) on 4 vCPUs (Intel Xeon), summing to 1.7 min.", "r²SCAN single point, 5 runs (16 atoms, spin-polarised, light settings): from 8 s (126 k-points) to 25 s (120 k-points) on 16 vCPUs (Intel Xeon), summing to 77 s.", "r²SCAN relaxation, 2 runs (8 atoms): 6 s (288 k-points, 7 steps) and 13 s (648 k-points, 6 steps) on 16 vCPUs (AMD EPYC).", "r²SCAN single point with band energies (8 atoms, 336 k-points, bands at 257 k-points): 6 s on 16 vCPUs (AMD EPYC).", "Together these used 35 vCPU-minutes."]}}